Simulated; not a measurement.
{"property": "capture of carriers at a defect's level", "host": "α-Al₂O₃", "formula": "Al2O3", "space_group": "R-3c", "defect": "C on a site of Al", "symbol": "C_Al", "level": "(+1/0)", "series": ["Capture at the levels of C_Al in α-Al₂O₃", "Capture at the (+1/0) level of C_Al in α-Al₂O₃, alone and with a neighbouring defect", "Capture at the (+1/0) level of defects on a site of Al in α-Al₂O₃", "Capture at the (+1/0) level of C on a cation's site, in several hosts"], "method": "Every value is calculated by DFT, and not measured, in our plane-wave PAW DFT code. Each is under its method's name: the screened hybrid HSE06; DD-r²SCAN, which is r²SCAN with a share of 1/ε∞ = 0.322 of unscreened exact exchange; the middle-range hybrid HISS; or plain r²SCAN, whose gap is too narrow. The cell has 190 sites, on r²SCAN's lattice, with one mean-value k-point and smooth cutoffs centred on 510 eV (HSE06 and HISS) and 540 eV (DD-r²SCAN and r²SCAN). Each charge's start came from a search of many sites, shapes and spins in r²SCAN and HSE06, on an earlier build. HSE06 relaxed those starts. To find two states that a downhill path joins, one charge's structure is then given the other charge and relaxed. Each method relaxed both states at those spins, and followed each along the line through the minima, with closed shells kept unpolarised. Lower electronic states were searched for at both minima's structures, and not at the other points. The points take a looser SCF tolerance than the default, which moved a test's energy by under 0.2 meV. Where the carrier leaves its orbital on the defect, the difference of the two curves is extended as a straight line. Levels have Kumagai and Oba's correction (Phys. Rev. B 89, 195205), and count from that method's own band edges. The ions beyond the cell are added, as a second vibration that a point charge displaces, to the relaxation energies, Huang–Rhys factors, light, barriers and cross-sections. Cross-sections follow Alkauskas, Yan and Van de Walle (Phys. Rev. B 90, 075202), on each method's anharmonic curves. All take HSE06's electron–phonon coupling with the bands within 26 meV of the edge, uncorrected for the cell's charge, and a point charge's Sommerfeld factor at HSE06's harmonic mean mass. That analysis is by our own code. There is no spin–orbit coupling, dispersion term, vibrational entropy or narrowing of the gap by vibrations.", "lab_check": {"result": "This kind missed most of the marks that were set before it was compared with measurements. Only its levels passed. The figures are HSE06's, mostly for Si, Ge and GaN, and no gate oxide or silicon nitride was checked.", "levels": "Passed in HSE06 and DD-r²SCAN, and missed in the other two. 55 of 57 were found, and missed by 0.13 eV on average (10% of the gap), and by up to 0.67. DD-r²SCAN's missed by 0.13, HISS's by 0.18 and r²SCAN's by 0.28. Differences within a host missed by 0.14 eV, which is 90% of their mean size, though those over 0.2 eV had the right sign in 93% of pairs. The only three in oxides (Ga₂O₃ and ZnO) were all about 0.4 eV too shallow (34 to 71% of their depth). HSE06's gaps of GaN and AlN are 8% too narrow, and the other hybrids' 5 to 16% too wide. Oxides' gaps may be further off.", "relaxation_energies": "Missed. 20 were too large by 0.17 eV on average (53% of the measured mean), as an offset and not a factor, and the other hybrids' were larger still. In GaN about 0.07 eV of that comes from how the measured ones are defined. Changes within a host were good to 28%, and those over 0.1 eV had the right sign in 96% of pairs. Ten phonon energies were 37% too low, largely as they leave out the ions beyond the cell.", "light": "Missed. All 16 energies were too low, by 0.45 eV on average (17%; DD-r²SCAN's missed by 12% and HISS's by 11%) and by up to 1.3 in ZnO, though changes over 0.2 eV within a host all had the right sign. Ten widths in GaN were within 11% on average, but their order was unreliable.", "cross_sections": "Missed badly. 30 of 44 got a value. The 16 that release under three times their relaxation energy were off by a median factor of 10, and by up to 10⁵. The other 14 were off by a median factor of about 6,000, and by up to 10¹⁰ or more, nearly all too low, as were all 7 at attractive centres.", "barriers": "Missed. The cross-sections' own had a value for only 11, which missed by 0.02 eV on average, or as much as their size. Of the 16 classical barriers on the curves, 8 were under 0.1 eV, and the rest were 0.12 to 2.3 eV. So a high barrier or a small cross-section here doesn't show that the real capture is slow."}, "known_error": "A random sample, of 69 levels of 25 defects, was repeated in HSE06 in a cell about twice as large, at one k-point. In gaps over 2 eV the levels moved by 0.3% of the gap on average, the relaxation energies by 1.5% of their mean and the barriers by 5% of theirs. In narrower gaps those were 1.3%, 7% and 27%, the last mostly in a few cases. Cross-sections typically moved under twofold, but at worst by over 10⁵ (in Ge). By the later, fuller set of those repeats, about one in nine distances between the minima, and one in seven Huang–Rhys factors, moved by 10% or more. Searching 26 crossings in all coordinates changed their barriers by about 20% of their mean, and lowered 5 by over 0.1 eV. In a small cell, VASP's HSE06 repeated 172 sums of the two relaxation energies to 0.3% of their mean in the wider gaps, and to 0.5% in the narrower. In one more it ended in another electronic state, and was 55% higher. A barrier that rests on an extended curve is rough. Searching 61 defects again, with three times the random moves, found a lower state at 7 of their 183 stable charges (4%).", "definitions": "Q is the mass-weighted distance along the straight line from the higher charge's minimum (x = 0) to the lower's (x = 1). A charge's relaxation energy is its energy at the other's structure above its own minimum. Its phonon energy is from the cell's curvature along Q about that minimum, and its Huang–Rhys factor counts the phonons in its relaxation. A barrier on the curves is the least classical energy at which the two states meet, with the carrier at its band's edge. Tunnelling or a crossing off the line can make a real activation energy far lower, and a repulsive centre's field adds to it. Marcus's is (released − λ)²/4λ, for the mean relaxation energy λ, where the two are within twofold. A capture is inverted if it releases more than the final charge's relaxation energy. Light's energies are vertical ones, between the level and that band's edge. They're given where they lie in the gap and both charges keep the carrier on the defect, and don't show that it glows. A width is at half height, for a Gaussian. It takes one vibration along the line for all those in the cell, and so is narrower than they would give wherever soft and stiff ones both take part. A cross-section is for direct capture by many phonons alone, into one final structure, and is the coefficient over √(3kT/m), with the density-of-states mass. It leaves out capture through excited or hydrogen-like states, other vibrations, Auger capture and light, so a real one can be far larger. The carrier is taken to be in its band, though many oxides trap holes by themselves. A host's atom between the sites, with an empty site beside it, has sometimes just swung aside by about 1 Å, with its bonds whole. A small v is a vacancy.", "band_gap_eV": {"HSE06": 8.11, "DD-r²SCAN": 10.15, "HISS": 9.45, "r²SCAN": 7.15}, "level_above_valence_band_eV": {"HSE06": 4.75, "DD-r²SCAN": 5.69, "HISS": 5.34, "r²SCAN": 3.79}, "distance_between_the_minima_u½Å": {"HSE06": 1.52, "DD-r²SCAN": 1.54, "HISS": 1.51, "r²SCAN": 1.53}, "longest_move_of_an_atom_Å": {"HSE06": 0.2, "DD-r²SCAN": 0.2, "HISS": 0.19, "r²SCAN": 0.21}, "part_of_each_relaxation_energy_from_ions_beyond_the_cell_eV": 0.39, "states": [{"charge": 1, "net_spin_μB": 0, "structure_in_HSE06": "One C lies 0.87 Å from a 6-fold site of Al, with 3 O at 1.29 Å.", "relaxation_energy_eV": {"HSE06": 2.15, "DD-r²SCAN": 2.35, "HISS": 2.3, "r²SCAN": 2.06}, "phonon_energy_meV": {"HSE06": 83, "DD-r²SCAN": 86, "HISS": 86, "r²SCAN": 82}, "Huang_Rhys_factor": {"HSE06": 25.0, "DD-r²SCAN": 26.0, "HISS": 26.0, "r²SCAN": 24.0}}, {"charge": 0, "net_spin_μB": 1, "structure_in_HSE06": "One C lies 0.67 Å from a 6-fold site of Al, with 3 O at 1.39 Å.", "relaxation_energy_eV": {"HSE06": 1.83, "DD-r²SCAN": 1.99, "HISS": 1.94, "r²SCAN": 1.84}, "phonon_energy_meV": {"HSE06": 77, "DD-r²SCAN": 81, "HISS": 80, "r²SCAN": 76}, "Huang_Rhys_factor": {"HSE06": 22.0, "DD-r²SCAN": 23.0, "HISS": 23.0, "r²SCAN": 23.0}}], "electron_capture": {"reaction": "C_Al(+1) + e⁻ → C_Al(0)", "centre": "attractive", "energy_released_eV": {"HSE06": 3.36, "DD-r²SCAN": 4.46, "HISS": 4.1, "r²SCAN": 3.36}, "Marcus's_barrier_eV": {"HSE06": 0.24, "DD-r²SCAN": 0.6, "HISS": 0.46, "r²SCAN": 0.25}, "emitted_light_eV": {"HSE06": 1.54, "DD-r²SCAN": 2.46, "HISS": 2.16, "r²SCAN": 1.52}, "its_width_at_0_K_eV": {"HSE06": 0.79, "DD-r²SCAN": 0.83, "HISS": 0.83, "r²SCAN": 0.8}, "absorbed_light_that_frees_the_carrier_eV": {"HSE06": 5.51, "DD-r²SCAN": 6.81, "HISS": 6.41, "r²SCAN": 5.41}, "doubts_on_the_cross_section": "An attractive centre often captures much faster through its hydrogen-like states.", "direct_multiphonon_cross_section_at_300_K_cm²": {"HSE06": 8.8e-17, "DD-r²SCAN": 2.7e-21, "HISS": 1.6e-19, "r²SCAN": 1.2e-16}, "its_range_among_the_hybrids_in_decades": 4.5, "in_HSE06": {"coupling_eV_per_u½Å": 0.12, "coupling_taken_at": "C_Al(0)", "Sommerfeld_factor_at_300_K": 10.0, "coefficient_at_300_K_cm³_per_s": 1.7e-09, "cross_section_cm²": {"150 K": 1.4e-16, "450 K": 1e-16}, "its_activation_energy_near_300_K_eV": 0.0}}, "hole_capture": {"reaction": "C_Al(0) + h⁺ → C_Al(+1)", "centre": "neutral", "energy_released_eV": {"HSE06": 4.75, "DD-r²SCAN": 5.69, "HISS": 5.34, "r²SCAN": 3.79}, "Marcus's_barrier_eV": {"HSE06": 0.96, "DD-r²SCAN": 1.42, "HISS": 1.22, "r²SCAN": 0.44}, "emitted_light_eV": {"HSE06": 2.6, "DD-r²SCAN": 3.34, "HISS": 3.04, "r²SCAN": 1.74}, "its_width_at_0_K_eV": {"HSE06": 0.96, "DD-r²SCAN": 1.03, "HISS": 1.03, "r²SCAN": 0.9}, "absorbed_light_that_frees_the_carrier_eV": {"HSE06": 6.58, "DD-r²SCAN": 7.69, "HISS": 7.29, "r²SCAN": 5.63}, "direct_multiphonon_cross_section_at_300_K_cm²": {"HSE06": 4.1e-21, "DD-r²SCAN": 4.9e-24, "HISS": 2.6e-22, "r²SCAN": 5.5e-18}, "its_range_among_the_hybrids_in_decades": 2.9, "in_HSE06": {"coupling_eV_per_u½Å": 0.067, "coupling_taken_at": "C_Al(+1)", "Sommerfeld_factor_at_300_K": 1.0, "coefficient_at_300_K_cm³_per_s": 3.3e-14, "cross_section_cm²": {"150 K": 3.2e-21, "450 K": 1.2e-20}, "its_activation_energy_near_300_K_eV": 0.04}}, "agreement_between_methods": {"the_level_lies": {"in the gap's upper half": "HSE06, DD-r²SCAN, HISS and r²SCAN"}, "the_lower_barrier_on_the_curves_is": {"the electron's": "HSE06 and HISS", "neither, within 0.05 eV or both too high": "DD-r²SCAN and r²SCAN"}, "the_electron's_capture_is": {"inverted": "HSE06, DD-r²SCAN, HISS and r²SCAN"}, "the_hole's_capture_is": {"inverted": "HSE06, DD-r²SCAN, HISS and r²SCAN"}, "range_of_λ_among_the_hybrids_as_percent_of_its_mean": 9}, "atoms_in_HSE06": {"orbital_that_takes_the_carrier": "By Löwdin's projections at x = 0.5 and one k-point, which can make like atoms differ, it has 60% on C1 (mostly p), 9% on O1 (mostly p), 9% on O2 (mostly p) and 9% on O3 (mostly p), and 0% on the half of the atoms that is furthest from the defect.", "bonds_and_near_distances_that_change_most_Å_from_+1_to_0": ["O3–Al4 2.268 → 2.122", "O2–Al5 2.268 → 2.122", "O1–Al6 2.268 → 2.122", "O2–Al2 2.310 → 2.187", "Al1–O3 2.310 → 2.187", "O1–Al3 2.310 → 2.188"], "columns": "atom | place at x = 0, in Å from the defect's middle | move to x = 1, in Å | moments at x = 0 and 1, in μB | Bader charges likewise", "nearest_atoms": ["C1 | 0.00 0.00 0.00 | 0.00 0.00 -0.20 | 0.00 0.58 | 2.40 1.66", "O2 | 1.29 -0.01 0.03 | 0.08 -0.06 0.03 | 0.00 0.09 | -1.41 -1.44", "O3 | -0.65 -1.11 0.03 | -0.09 -0.04 0.03 | 0.00 0.09 | -1.41 -1.44", "Al1 | -2.41 -1.30 -1.46 | 0.06 0.01 0.04 | 0.00 0.01 | 2.59 2.59", "Al2 | 2.33 -1.44 -1.46 | -0.03 0.05 0.04 | 0.00 0.01 | 2.59 2.59", "Al3 | 0.08 2.73 -1.46 | -0.02 -0.05 0.04 | 0.00 0.01 | 2.59 2.59", "Al4 | -2.46 -1.37 1.36 | 0.05 0.01 -0.02 | 0.00 0.01 | 2.58 2.58", "Al5 | 2.42 -1.45 1.36 | -0.04 0.04 -0.02 | 0.00 0.01 | 2.58 2.58", "Al6 | 0.04 2.82 1.36 | -0.01 -0.05 -0.02 | 0.00 0.01 | 2.58 2.58"]}, "curves_in_HSE06": {"columns": "x | Q in u½Å | the cell's energy in eV above its own minimum, of C_Al(+1) | of C_Al(0). Brackets mark a point that the curve leaves out, as one charge's electrons are changing their state there or before it, and a dash one that wasn't obtained.", "points": ["-1.17 | -1.79 | 2.591 | 5.369", "-0.86 | -1.30 | 1.395 | 4.094", "-0.56 | -0.85 | 0.600 | 3.059", "-0.27 | -0.42 | 0.143 | 2.177", "0.00 | 0.00 | 0.000 | 1.432", "0.25 | 0.38 | 0.118 | 0.849", "0.50 | 0.76 | 0.465 | 0.394", "0.75 | 1.14 | 1.021 | 0.102", "1.00 | 1.52 | 1.757 | 0.000", "1.30 | 1.97 | 2.807 | 0.146", "1.60 | 2.43 | 4.028 | 0.597", "1.92 | 2.93 | 5.430 | 1.386", "2.28 | 3.47 | (7.071) | 2.573"]}, "host_crystal": {"primitive_cell_Å": ["-4.7596 0.0000 0.0000", "2.3798 -4.1219 0.0000", "-2.3798 1.3740 4.3321"], "supercell_matrix": [[-2, -3, -1], [0, 2, -1], [3, 0, -1]], "nearest_image_Å": 12.7, "means_over_directions_in_r²SCAN": {"optical_permittivity": 3.1, "static_permittivity": 10.1, "mean_longitudinal_optical_phonon_meV": 108}, "masses_of_one_band_and_valley_in_HSE06": {"electron": {"density_of_states": 0.38, "harmonic_mean": 0.38}, "hole": {"density_of_states": 2.1, "harmonic_mean": 0.9}}}, "run_times": ["HSE06 relaxation and search for lower electronic states in our DFT code, 3 runs (190 atoms): 17 to 23 s each on one H100.", "HSE06 in our DFT code: both charges' relaxations, the points of both curves, and the searches for lower electronic states (190 atoms): 141 s on one H100.", "HSE06 relaxation of the perfect supercell, and band edges in the primitive cell, in our DFT code (190 atoms): 22 s on one H200.", "HSE06 electron–phonon couplings with the band edges in our DFT code (190 atoms): 111 s on one H100.", "DD-r²SCAN in our DFT code: both charges' relaxations, the points of both curves, and the searches for lower electronic states (190 atoms): 169 s on one H100.", "DD-r²SCAN relaxation of the perfect supercell, and band edges in the primitive cell, in our DFT code (190 atoms): 14 s on one H200.", "HISS in our DFT code: both charges' relaxations, the points of both curves, and the searches for lower electronic states (190 atoms): 177 s on one H100.", "HISS relaxation of the perfect supercell, and band edges in the primitive cell, in our DFT code (190 atoms): 28 s on one H200.", "r²SCAN in our DFT code: both charges' relaxations, the points of both curves, and the searches for lower electronic states (190 atoms): 579 s on 32 vCPUs (AMD EPYC 9755).", "r²SCAN relaxation of the perfect supercell, and band edges in the primitive cell, in our DFT code (190 atoms): 12 s on 32 vCPUs (AMD EPYC)."]}